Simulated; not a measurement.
{"formula": "ZnBiP14", "space_group": "Pnma", "property": "band gap", "method": {"name": "HSE06, without phonons or spin–orbit coupling", "program": "dft", "known_error": "In our tests HSE06 closed several narrow gaps, of up to 0.3 eV, and an optical one of 0.75 eV. A zero can also be false where the real crystal has a lower symmetry."}, "values": {"band_gap_eV": 0.0, "band_gap_with_spin_orbit_eV": null}, "structure": {"cell": {"a": 12.903, "b": 9.738, "c": 10.823}, "sites": [["Zn", "4c", 0.1751, 0.25, 0.0049], ["Bi", "4c", 0.3433, 0.25, 0.4216], ["P", "4c", 0.0369, 0.25, 0.1629], ["P", "4c", 0.0921, 0.25, 0.6091], ["P", "4c", 0.3173, 0.25, 0.1509], ["P", "4c", 0.4466, 0.25, 0.7772], ["P", "8d", 0.0303, 0.5767, 0.1482], ["P", "8d", 0.0606, 0.0803, 0.2938], ["P", "8d", 0.0861, 0.5793, 0.5875], ["P", "8d", 0.1382, 0.0519, 0.876], ["P", "8d", 0.1839, 0.0772, 0.6808]], "relaxed_in": "r²SCAN", "starting_structure": "a guess, made by putting other elements into another crystal's structure, and relaxing or resizing it with learned potentials"}, "ground_state": {"method": "r²SCAN", "program": "dft", "energy_above_hull_meV_per_atom": 46, "band_gap_eV": 0.0, "band_gap_with_spin_orbit_eV": 0.0, "magnetic_order": "none"}, "notes_on_the_results": {"notes": ["HSE06 with spin–orbit coupling wasn't run, since it would probably need more memory than a run is given here.", "The remaining notes are on the crystal's structure and ground state.", "The ground state's Fermi level lies about 0.4 eV above a gap of about 1.2 eV, with 4 electrons between them for every 64 atoms."]}, "run_times": {"this_property": ["HSE06 single point with band energies (64 atoms, 4 k-points, bands at 8 k-points): 54 s on 32 vCPUs (AMD EPYC)."]}}